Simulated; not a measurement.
{"series": "N in place of the C on the dangling bonds in a stack of SiO₂ on the polar faces of 4H-SiC", "what_changes": "the site", "about": "These values are gathered from the members' own records, and the series may have further members that aren't given here. A pair of members is compared in the methods that have both. The methods disagree on it if two put it in opposite orders, each by more than any stated margin, and it's otherwise too close to tell if one is within that margin. Signs are counted likewise. A percentage is null where the mean size is within the margin. Agreement between methods doesn't show that they're right.", "quantities": [{"quantity": "the energy that passivation takes up, in eV, with atoms exchanged with their elements and the Fermi level at mid-gap in 4H-SiC", "methods_and_checks": ["Plane-wave PAW DFT, with waves that fade out about a cutoff of 510 eV and end at 561, the one k-point (¼, ¼, ¼) and 0.01 eV of Gaussian smearing. The meta-GGA r²SCAN and the screened hybrid HSE06 each relaxed all the atoms, at a fixed lattice. The learned potential PET-MAD proposed the forms. Each defect is in its lowest held charge, and a group such as OH is whole unless a note says otherwise. A layer's band edges are calculated apart, in the same functional on a k-mesh, and lined up by the potential at its inner atoms. They are the bulk material's, and lack a thin layer's confinement, though a monolayer's are those of the lone sheet. A crystal's have r²SCAN's shift from spin–orbit coupling, which nothing else has, and a glass's lie in the tails of its bands. Against 10 measured activation energies of H₂'s reaction with dangling bonds and of the H's loss, with zero-point terms, HSE06 was 0.35 eV off on average (16% of their size). That missed our marks, but beat predicting no change between like cases. The others' mean misses were: HISS 0.36 eV (17%), r²SCAN 0.39 eV (18%). At the Si and Ge of a channel, its barriers counted from H₂ in the gas were on average 0.33 eV too low (21%), and its energies to free an H atom 0.48 eV too high (18%). Some of the measured barriers count from H₂ dissolved in the oxide, which could move that first error by 0.1 eV (6%) either way. Those are all in Si, SiGe, SiC or SiO₂, and no other material's, passivant's or step's energy was checked. r²SCAN's anharmonic X–H stretches were on average 2.6% from 12 measured ones, some of them on free surfaces. That failed our check, as it did no better between like cases than predicting no change. Against 10 measured levels of dangling bonds at Si and SiC under SiO₂, HSE06 was 0.58 eV off on average (28% of the gap). That failed our check, as it did no better between like cases than predicting no change. On Si its +1/0 levels were on average 0.31 eV too low (28%), and its 0/−1 levels 0.13 eV too high (12%). On SiC those of a C adatom over a second-layer C, which may not be the measured centre, were 2.01 eV too high (62%). On the hollow site, which was tried afterwards, its +1/0 level was 0.43 eV too low (13%), and its 0/−1 level 0.92 eV too high (28%). Against 46 measured levels of main-group defects in bulk crystals, placed in the middle of such stacks' channels, HSE06 gave a value for 43, and was 0.13 eV off on average (7% of the gap). That missed our marks, but beat predicting no change between like cases. Against 24 measured levels of transition metals placed likewise, HSE06 was 0.18 eV off on average (13% of the gap). That passed our check. Against 9 measured levels in insulators, which are less surely assigned, HSE06 gave a value for 7, and was 0.54 eV off on average (8% of the insulator's calculated gap), mostly too low. That missed our marks, but beat predicting no change between like cases. Against 36 measured valence offsets at insulators, HSE06 was 0.73 eV off on average (36% of their size), mostly too low. That missed our marks, but beat predicting no change between like cases. HSE06's isotropic hyperfine couplings were a median of 22% from 9 measured ones. That missed our marks, but beat predicting no change between like cases. For SiO₂ on the polar faces of 4H-SiC, the HSE06 barrier for holes from 4H-SiC into amorphous SiO₂, at its (0001) face, is 0.64 eV (23%) under the median of 4 laboratories' measurements, which span 1.1 eV. For SiO₂ on the polar faces of 4H-SiC, the HSE06 barrier for electrons from the valence edge of 4H-SiC into amorphous SiO₂, at its (0001) face, is 0.72 eV (12%) under one laboratory's measurement."], "members": [{"member": "a dangling bond on C, backed by three Si (a C adatom over a second-layer C), at H182, 0.4 Å into the amorphous SiO₂ from interface 1, the Si face, (0001), of 4H-SiC under SiO₂", "note": "At mid-gap HSE06 has the charge +1 when bare, and 0 with the passivant. With the passivant: In HSE06's charge −1 and −2 every held start rebonded, so that the defect left the site at which it was made, or spread into the glass. A level to a charge that stayed includes that rearrangement, which needn't be undone when the carrier returns.", "HSE06": -0.53, "HISS": -0.41, "r²SCAN": -0.71}, {"member": "a dangling bond on C, backed by three Si, at H185, 1.0 Å into the 4H-SiC from interface 2, the C face, (000-1), of 4H-SiC under SiO₂", "HSE06": -3.25, "HISS": -3.31, "r²SCAN": -3.26}, {"member": "a dangling bond on C, backed by three Si, at H186, 0.9 Å into the 4H-SiC from interface 2, the C face, (000-1), of 4H-SiC under SiO₂", "HSE06": -3.2, "HISS": -3.27, "r²SCAN": -3.21}, {"member": "a dangling bond on C, backed by three Si, at H187, 0.9 Å into the 4H-SiC from interface 2, the C face, (000-1), of 4H-SiC under SiO₂", "HSE06": -3.18, "HISS": -3.24, "r²SCAN": -3.19}], "agreement": {"margin": 0.05, "all methods": {"on_each_member's_sign": {"agree": 4, "disagree": 0}, "on_each_pair's_order": {"agree": 4, "disagree": 0, "too_close_to_tell": 2}}, "HISS against HSE06": {"on_each_member's_sign": {"agree": 4, "disagree": 0}, "on_each_pair's_order": {"agree": 4, "disagree": 0, "too_close_to_tell": 2}, "mean_difference": -0.0175, "mean_absolute_difference_as_percent_of_the_mean_size": 3.1, "mean_absolute_difference_in_changes_between_members_as_percent_of_their_mean_size": 7.0}, "r²SCAN against HSE06": {"on_each_member's_sign": {"agree": 4, "disagree": 0}, "on_each_pair's_order": {"agree": 4, "disagree": 0, "too_close_to_tell": 2}, "mean_difference": -0.0525, "mean_absolute_difference_as_percent_of_the_mean_size": 2.1, "mean_absolute_difference_in_changes_between_members_as_percent_of_their_mean_size": 6.2}}}]}